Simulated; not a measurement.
{"formula": "BaIn3Bi4", "space_group": "C2/m", "property": "Bader charges", "method": {"name": "r²SCAN+rVV10, with Bader's analysis of the density", "program": "our DFT code", "known_error": "In our tests on over 100 crystals, our DFT code's and VASP's mean charges of an element differed by 0.01 e in the median, and by about 0.3 e at most, in perchlorates, where our DFT code's match a calculation with all the electrons."}, "notes": ["Sites are numbered by element in the order of the structure's list, and are given only where an element's atoms differ by 0.05 e or more.", "A Bader charge is not an oxidation state: in a salt it's usually smaller, and in an alloy it also counts how the atoms share the space.", "Our own script averages the atoms' charges, and gives any maximum of the density on a bond between two like atoms of a non-metal or metalloid to those atoms.", "Electrons between the atoms, as in an electride, count as an atom's unless the density has a maximum there.", "The values leave out spin–orbit coupling."], "caution": "The crystal's structure or ground state is in some doubt; see the notes after the results.", "structure": {"cell": {"a": 14.594, "b": 5.407, "c": 6.757, "beta": 102.03}, "sites": [["Ba", "2a", 0, 0, 0], ["In", "2d", 0, 0.5, 0.5], ["In", "4i", 0.3375, 0, 0.693], ["Bi", "4i", 0.1312, 0, 0.5423], ["Bi", "4i", 0.3087, 0, 0.1181]], "relaxed_in": "r²SCAN+rVV10", "starting_structure": "a calculated one from the Alexandria database"}, "values": {"mean_charges_e": {"Ba": 1.32, "In": 0.06, "Bi": -0.38}, "charges_of_unlike_sites_e": {"Bi1": -0.44, "Bi2": -0.31}, "mean_basin_volumes_Å3": {"Ba": 31.9, "In": 27.6, "Bi": 36.5}}, "ground_state": {"method": "r²SCAN+rVV10", "program": "our DFT code", "energy_above_hull_meV_per_atom": 112, "magnetic_order": "none"}, "notes_on_the_results": {"notes": ["The remaining notes are on the crystal's structure and ground state.", "The crystal's relaxation moved far from the starting structure."]}, "run_times": {"this_property": ["Our DFT code, r²SCAN+rVV10 single point with Bader charges (8 atoms, 360 k-points): 12 s on 16 vCPUs (AMD EPYC)."]}}